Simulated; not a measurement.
{"material": "amorphous Si₁O₁.₄₅N₀.₃₆ on Si₃Ge", "family": "amorphous insulators on silicon, germanium and other cubic channels", "design": {"channel": "Si3Ge", "host": "Si", "guest": "Si", "share": 0.2, "nitrogen": 0.2}, "what": "one periodic stack of amorphous Si₁O₁.₄₅N₀.₃₆ and Si₃Ge(001), with two interfaces", "formula": "Ge24N20O82Si112", "method": "A stack is periodic, with two abrupt interfaces on Si₃Ge(001), and has no native oxide, interlayer, hydrogen or fixed charge. The insulator has just enough extra anions to take the electrons of the faces' cut bonds. The channel is an unstrained, ordered cell of eight atoms, and not a random alloy. The insulator was melted and quenched between the faces by the learned potential PET-MAD, with every mass set to 25 u, under restraints that keep the channel whole, its back bonds free of anions, the anions apart and the film unpolarised. Then r²SCAN relaxed it for up to about eight steps at one k-point, with the channel's inner planes held, and lined up the two sides by the potentials at their atoms. The insulator's edges are medians over 6 cells of the glass alone, which PET-MAD quenched and r²SCAN relaxed. They are from PBE0 with 1/ε∞ of exact exchange, in one snapshot of PET-MAD's zero-point and 300 K vibrations. The channel's edges are HSE06's at r²SCAN's lattice, with the valence edge raised as spin–orbit coupling raises r²SCAN's. The code is our DFT code, but for the channel's lattice and spin–orbit shift and the glass's ε∞, which are VASP's.", "check_against_measurements": {"summary": "This method failed its check, against internal photoemission from one group on 12 channels and photoemission from seven groups on silicon. Between channels, a change in the insulator's conduction edge over the channel's valence edge was 0.68 eV off (root mean square), where 0.5 was allowed and predicting no change gives 0.70. A change of insulator was 0.69 eV off for electrons, against 0.64, and 0.87 for holes, against 0.92. Without silica, both were about twice as far off as predicting no change. Against internal photoemission, the conduction edges of insulators other than silica lay 0.5 eV too low on silicon, on average, and 0.5 eV too high on germanium. Barriers for holes were 0.7 eV too high on average, and Al₂O₃'s and HfO₂'s on silicon 0.9 to 2.3 eV too high. Nine of the alloy channels weren't compared, SiGe among them. The channel's gap, which the barrier for electrons subtracts, is unchecked, as are the density, the permittivity and the bonds.", "properties": {}}, "caveats": ["The potential feels no long-range field, and it sets where the ions near the interface end up, and so the interface's dipole. Melting eight pairs again in r²SCAN moved their mean barriers by up to 0.7 eV, and the standard errors leave that out.", "A stack has a gap if r²SCAN gives it over 0.3 eV at its one k-point. The others are averaged in, and the mean is unsound if they are the majority.", "By our own rule, a cell is partly crystallised if its cations' strongest Bragg peak is over half a perfect crystal's. Glassy ones have 0.15 to 0.4 of it, and some lie between.", "The hybrid's gaps of these glasses can miss those of real films by about 2 eV either way. Silica's is 9.9 eV against a measured 8.9 (Afanas'ev and Stesmans, 2000)."], "against_photoemission": "This very pair wasn't compared. In the check's SiO₂ on Si, the insulator's conduction edge over the channel's valence edge is 0.11 eV below the median of 3 series of measurements (whose values span 0.2 eV), and the barrier for holes is 1.13 eV above the median of 5 series of measurements (whose values span 0.5 eV). Nitrogen moves the valence edge, and this design may miss by another amount.", "this_stack": {"electron_barrier_ev": 1.721, "hole_barrier_ev": 4.759, "r2scan_gap_at_one_k_point_ev": 0.683}, "mean_of_all_stacks": {"electron_barrier_ev": 3.09, "hole_barrier_ev": 3.392, "percent_with_a_gap": 80.0}, "partly_crystallised": false, "strongest_bragg_peak_of_the_cations": 0.226, "mean_atom_of_the_channel_faces": {"bonds_to_insulator_anions": 1.875, "bonds_to_insulator_cations": 0.0, "bonds_along_the_face": 0.0, "share_with_under_four_bonds": 0.125}, "largest_force_left_ev_angstrom": 0.095, "quench_ps": 13.8, "structure_from_learned_potential": {"lattice_angstrom": [[10.99, 0.0, 0.0], [0.0, 10.99, 0.0], [0.0, 0.0, 32.672]], "sites_fractional": [["Si", 0.9652, 0.9628, 0.4215], ["Si", 0.2706, 0.257, 0.4116], ["Si", 0.0391, 0.5432, 0.4211], ["Si", 0.2462, 0.7529, 0.4198], ["Si", 0.5483, 0.0466, 0.4163], ["Si", 0.7301, 0.2542, 0.4226], ["Si", 0.4544, 0.4698, 0.431], ["Si", 0.7797, 0.7413, 0.4255], ["Ge", 0.1208, 0.3773, 0.3797], ["Si", 0.39, 0.1251, 0.3742], ["Ge", 0.1187, 0.8745, 0.3781], ["Si", 0.3769, 0.6254, 0.3828], ["Ge", 0.6117, 0.3846, 0.3824], ["Si", 0.8725, 0.1304, 0.3841], ["Ge", 0.6286, 0.8621, 0.3865], ["Si", 0.8856, 0.6252, 0.3774], ["Si", 0.9962, 0.2475, 0.3382], ["Ge", 0.2508, 0.0001, 0.3365], ["Si", 0.0005, 0.7508, 0.3345], ["Ge", 0.253, 0.5031, 0.3372], ["Si", 0.5063, 0.2562, 0.3348], ["Ge", 0.7501, 0.0007, 0.3394], ["Si", 0.5007, 0.7472, 0.3394], ["Ge", 0.7491, 0.5007, 0.3379], ["Si", 0.1236, 0.1264, 0.2943], ["Si", 0.3764, 0.3736, 0.2943], ["Si", 0.1236, 0.6264, 0.2943], ["Si", 0.3764, 0.8736, 0.2943], ["Si", 0.6236, 0.1264, 0.2943], ["Si", 0.8764, 0.3736, 0.2943], ["Si", 0.6236, 0.6264, 0.2943], ["Si", 0.8764, 0.8736, 0.2943], ["Si", 0.9986, 0.0014, 0.2532], ["Si", 0.2514, 0.2486, 0.2532], ["Si", 0.9986, 0.5014, 0.2532], ["Si", 0.2514, 0.7486, 0.2532], ["Si", 0.4986, 0.0014, 0.2532], ["Si", 0.7514, 0.2486, 0.2532], ["Si", 0.4986, 0.5014, 0.2532], ["Si", 0.7514, 0.7486, 0.2532], ["Ge", 0.1236, 0.3736, 0.2112], ["Si", 0.3764, 0.1264, 0.2112], ["Ge", 0.1236, 0.8736, 0.2112], ["Si", 0.3764, 0.6264, 0.2112], ["Ge", 0.6236, 0.3736, 0.2112], ["Si", 0.8764, 0.1264, 0.2112], ["Ge", 0.6236, 0.8736, 0.2112], ["Si", 0.8764, 0.6264, 0.2112], ["Si", 0.9986, 0.2486, 0.1682], ["Ge", 0.2514, 0.0014, 0.1682], ["Si", 0.9986, 0.7486, 0.1682], ["Ge", 0.2514, 0.5014, 0.1682], ["Si", 0.4986, 0.2486, 0.1682], ["Ge", 0.7514, 0.0014, 0.1682], ["Si", 0.4986, 0.7486, 0.1682], ["Ge", 0.7514, 0.5014, 0.1682], ["Si", 0.1236, 0.1264, 0.1261], ["Si", 0.3764, 0.3736, 0.1261], ["Si", 0.1236, 0.6264, 0.1261], ["Si", 0.3764, 0.8736, 0.1261], ["Si", 0.6236, 0.1264, 0.1261], ["Si", 0.8764, 0.3736, 0.1261], ["Si", 0.6236, 0.6264, 0.1261], ["Si", 0.8764, 0.8736, 0.1261], ["Si", 0.0005, 0.997, 0.082], ["Si", 0.2532, 0.2466, 0.0851], ["Si", 0.9916, 0.5068, 0.0875], ["Si", 0.2539, 0.7552, 0.082], ["Si", 0.4948, 0.0002, 0.0829], ["Si", 0.7558, 0.2424, 0.0858], ["Si", 0.4973, 0.5044, 0.0861], ["Si", 0.7544, 0.7492, 0.0847], ["Ge", 0.1089, 0.3692, 0.051], ["Si", 0.3778, 0.1332, 0.0383], ["Ge", 0.1263, 0.8745, 0.0346], ["Si", 0.3894, 0.635, 0.042], ["Ge", 0.6184, 0.3635, 0.0479], ["Si", 0.8731, 0.1202, 0.0408], ["Ge", 0.6241, 0.8676, 0.0436], ["Si", 0.896, 0.6416, 0.0414], ["Si", 0.0059, 0.244, 0.0027], ["Ge", 0.2237, 0.0417, 0.9914], ["Si", 0.0524, 0.7123, 0.9905], ["Ge", 0.2338, 0.5092, 0.0151], ["Si", 0.5289, 0.233, 0.9976], ["Ge", 0.7319, 0.0053, 0.9968], ["Si", 0.5406, 0.7233, 0.9957], ["Ge", 0.7321, 0.5238, 0.0192], ["O", 0.4207, 0.4929, 0.7645], ["O", 0.5418, 0.0539, 0.7678], ["Si", 0.1976, 0.497, 0.8315], ["Si", 0.3026, 0.5681, 0.6018], ["O", 0.2325, 0.2692, 0.5555], ["N", 0.1925, 0.6741, 0.5932], ["O", 0.1033, 0.1493, 0.984], ["O", 0.5645, 0.6536, 0.8248], ["Si", 0.4757, 0.0469, 0.7196], ["O", 0.5786, 0.1495, 0.8385], ["O", 0.5906, 0.5671, 0.8982], ["O", 0.1387, 0.2294, 0.6262], ["O", 0.0299, 0.008, 0.4635], ["Si", 0.4816, 0.5179, 0.5297], ["O", 0.2559, 0.0389, 0.937], ["O", 0.8507, 0.7469, 0.7941], ["O", 0.9504, 0.6984, 0.8658], ["O", 0.609, 0.2911, 0.6192], ["O", 0.7433, 0.3171, 0.6867], ["O", 0.3869, 0.2302, 0.61], ["O", 0.2625, 0.4334, 0.6164], ["Si", 0.0615, 0.5655, 0.5136], ["Si", 0.3312, 0.5651, 0.8841], ["Si", 0.7843, 0.8582, 0.7726], ["O", 0.4903, 0.2999, 0.9545], ["O", 0.6247, 0.8043, 0.8862], ["O", 0.0238, 0.3709, 0.7512], ["N", 0.5803, 0.6915, 0.6937], ["O", 0.6126, 0.5598, 0.6213], ["Si", 0.652, 0.5432, 0.8101], ["Si", 0.0522, 0.514, 0.7615], ["Si", 0.935, 0.5603, 0.6817], ["O", 0.1203, 0.1581, 0.8762], ["O", 0.1485, 0.6827, 0.5113], ["Si", 0.7239, 0.8935, 0.5613], ["O", 0.9542, 0.4194, 0.6683], ["O", 0.802, 0.9338, 0.6006], ["O", 0.9817, 0.2066, 0.8106], ["Si", 0.5619, 0.1949, 0.7916], ["Si", 0.4891, 0.0513, 0.8644], ["Si", 0.5092, 0.2573, 0.5835], ["O", 0.479, 0.4943, 0.4801], ["O", 0.071, 0.2077, 0.5011], ["Si", 0.9361, 0.6594, 0.9136], ["O", 0.3962, 0.7328, 0.7555], ["N", 0.7484, 0.6359, 0.4668], ["O", 0.0123, 0.5932, 0.7221], ["Si", 0.8253, 0.4955, 0.4733], ["O", 0.5393, 0.0114, 0.908], ["O", 0.7734, 0.7629, 0.5429], ["Si", 0.6387, 0.4286, 0.6009], ["Si", 0.547, 0.6879, 0.8732], ["N", 0.2975, 0.5613, 0.7033], ["Si", 0.6846, 0.2041, 0.7113], ["Si", 0.6917, 0.5608, 0.9338], ["N", 0.3534, 0.576, 0.5511], ["Si", 0.9034, 0.0268, 0.7091], ["O", 0.2332, 0.0214, 0.5064], ["N", 0.3489, 0.4655, 0.8425], ["O", 0.6768, 0.5512, 0.7614], ["O", 0.28, 0.2761, 0.9164], ["Si", 0.1102, 0.3117, 0.5324], ["O", 0.0067, 0.8256, 0.5981], ["N", 0.1499, 0.6037, 0.9823], ["Si", 0.7199, 0.6482, 0.5184], ["O", 0.495, 0.9338, 0.8324], ["O", 0.7899, 0.5685, 0.6918], ["O", 0.6677, 0.2424, 0.7601], ["O", 0.515, 0.8103, 0.9559], ["O", 0.7109, 0.9948, 0.5239], ["O", 0.8963, 0.2147, 0.6362], ["O", 0.1883, 0.5878, 0.8715], ["N", 0.6355, 0.1451, 0.4395], ["O", 0.1166, 0.3767, 0.8383], ["Si", 0.0072, 0.2053, 0.604], ["O", 0.3645, 0.4973, 0.9259], ["Si", 0.5638, 0.0117, 0.5353], ["O", 0.1445, 0.4433, 0.5149], ["O", 0.3237, 0.827, 0.5377], ["O", 0.4679, 0.9788, 0.4998], ["O", 0.3411, 0.0899, 0.7303], ["O", 0.9989, 0.7526, 0.9454], ["Si", 0.8891, 0.6413, 0.8257], ["O", 0.7706, 0.088, 0.705], ["O", 0.3561, 0.3584, 0.4343], ["O", 0.7934, 0.6615, 0.9245], ["Si", 0.3169, 0.2231, 0.7502], ["N", 0.7427, 0.9276, 0.9502], ["O", 0.7397, 0.9627, 0.8064], ["O", 0.0034, 0.0634, 0.5904], ["N", 0.7954, 0.423, 0.6058], ["N", 0.5366, 0.4003, 0.5603], ["O", 0.3394, 0.3158, 0.7125], ["O", 0.3001, 0.3769, 0.9902], ["O", 0.9447, 0.3197, 0.9653], ["Si", 0.1382, 0.0948, 0.4787], ["O", 0.9717, 0.5468, 0.8011], ["O", 0.4017, 0.6936, 0.881], ["Si", 0.9428, 0.9483, 0.6151], ["Si", 0.614, 0.8927, 0.9273], ["Si", 0.3972, 0.4514, 0.7115], ["Si", 0.2576, 0.7001, 0.545], ["Si", 0.3111, 0.6086, 0.7509], ["O", 0.2109, 0.1572, 0.4417], ["O", 0.9504, 0.9747, 0.6648], ["Si", 0.9028, 0.3907, 0.9245], ["N", 0.9833, 0.58, 0.5611], ["O", 0.7943, 0.5, 0.5257], ["N", 0.3153, 0.838, 0.4534], ["N", 0.9886, 0.3216, 0.5664], ["O", 0.8715, 0.8545, 0.4381], ["Si", 0.0366, 0.2606, 0.8538], ["O", 0.3523, 0.1021, 0.8669], ["Si", 0.5959, 0.9358, 0.7972], ["O", 0.1852, 0.2146, 0.7698], ["N", 0.6302, 0.5978, 0.9809], ["N", 0.6289, 0.827, 0.762], ["O", 0.8771, 0.9092, 0.7383], ["O", 0.7593, 0.4275, 0.9332], ["Si", 0.656, 0.5624, 0.7129], ["Si", 0.5167, 0.5953, 0.6576], ["O", 0.9797, 0.6402, 0.6432], ["O", 0.4749, 0.9094, 0.7053], ["N", 0.1919, 0.5571, 0.7821], ["O", 0.1478, 0.6394, 0.4305], ["O", 0.5769, 0.9031, 0.5709], ["O", 0.5828, 0.4133, 0.8184], ["Si", 0.0392, 0.2293, 0.7652], ["Si", 0.3584, 0.363, 0.9459], ["O", 0.7733, 0.5554, 0.837], ["O", 0.6335, 0.1375, 0.9877], ["Si", 0.8972, 0.4512, 0.5684], ["O", 0.9283, 0.3055, 0.8844], ["Si", 0.5157, 0.7832, 0.7288], ["O", 0.5518, 0.1513, 0.6963], ["Si", 0.0399, 0.681, 0.5999], ["Si", 0.2553, 0.291, 0.604], ["Si", 0.4384, 0.4081, 0.8066], ["O", 0.3994, 0.6305, 0.6322], ["Si", 0.8408, 0.3434, 0.6502], ["O", 0.5372, 0.145, 0.554], ["Si", 0.332, 0.9124, 0.4964], ["O", 0.9888, 0.1292, 0.7318], ["N", 0.9751, 0.5297, 0.4706], ["N", 0.4233, 0.2631, 0.7871], ["Si", 0.2486, 0.1399, 0.9009], ["N", 0.54, 0.4687, 0.6911], ["O", 0.786, 0.3648, 0.4557], ["O", 0.976, 0.5167, 0.9178], ["O", 0.5857, 0.6247, 0.534]]}, "structure_after_r2scan": {"lattice_angstrom": [[10.99, 0.0, 0.0], [0.0, 10.99, 0.0], [0.0, 0.0, 32.672]], "sites_fractional": [["Si", 0.9621, 0.965, 0.4208], ["Si", 0.2702, 0.2564, 0.4103], ["Si", 0.0365, 0.5423, 0.42], ["Si", 0.2424, 0.7502, 0.4196], ["Si", 0.5484, 0.0488, 0.4153], ["Si", 0.727, 0.2526, 0.4221], ["Si", 0.4503, 0.4696, 0.4284], ["Si", 0.7767, 0.7453, 0.4236], ["Ge", 0.1178, 0.3753, 0.3799], ["Si", 0.3901, 0.1255, 0.3731], ["Ge", 0.1162, 0.8746, 0.3787], ["Si", 0.3741, 0.6258, 0.3826], ["Ge", 0.6097, 0.3833, 0.3821], ["Si", 0.8706, 0.1306, 0.3841], ["Ge", 0.622, 0.8612, 0.3868], ["Si", 0.8838, 0.626, 0.3768], ["Si", 0.9948, 0.2461, 0.3377], ["Ge", 0.2497, 0.9995, 0.3361], ["Si", 0.0008, 0.7515, 0.3341], ["Ge", 0.2514, 0.502, 0.3371], ["Si", 0.5055, 0.2565, 0.3338], ["Ge", 0.7483, 0.9999, 0.3396], ["Si", 0.4989, 0.7456, 0.3387], ["Ge", 0.7481, 0.5003, 0.3374], ["Si", 0.1236, 0.1264, 0.2943], ["Si", 0.3764, 0.3736, 0.2943], ["Si", 0.1236, 0.6264, 0.2943], ["Si", 0.3764, 0.8736, 0.2943], ["Si", 0.6236, 0.1264, 0.2943], ["Si", 0.8764, 0.3736, 0.2943], ["Si", 0.6236, 0.6264, 0.2943], ["Si", 0.8764, 0.8736, 0.2943], ["Si", 0.9986, 0.0014, 0.2532], ["Si", 0.2514, 0.2486, 0.2532], ["Si", 0.9986, 0.5014, 0.2532], ["Si", 0.2514, 0.7486, 0.2532], ["Si", 0.4986, 0.0014, 0.2532], ["Si", 0.7514, 0.2486, 0.2532], ["Si", 0.4986, 0.5014, 0.2532], ["Si", 0.7514, 0.7486, 0.2532], ["Ge", 0.1236, 0.3736, 0.2112], ["Si", 0.3764, 0.1264, 0.2112], ["Ge", 0.1236, 0.8736, 0.2112], ["Si", 0.3764, 0.6264, 0.2112], ["Ge", 0.6236, 0.3736, 0.2112], ["Si", 0.8764, 0.1264, 0.2112], ["Ge", 0.6236, 0.8736, 0.2112], ["Si", 0.8764, 0.6264, 0.2112], ["Si", 0.9986, 0.2486, 0.1682], ["Ge", 0.2514, 0.0014, 0.1682], ["Si", 0.9986, 0.7486, 0.1682], ["Ge", 0.2514, 0.5014, 0.1682], ["Si", 0.4986, 0.2486, 0.1682], ["Ge", 0.7514, 0.0014, 0.1682], ["Si", 0.4986, 0.7486, 0.1682], ["Ge", 0.7514, 0.5014, 0.1682], ["Si", 0.1236, 0.1264, 0.1261], ["Si", 0.3764, 0.3736, 0.1261], ["Si", 0.1236, 0.6264, 0.1261], ["Si", 0.3764, 0.8736, 0.1261], ["Si", 0.6236, 0.1264, 0.1261], ["Si", 0.8764, 0.3736, 0.1261], ["Si", 0.6236, 0.6264, 0.1261], ["Si", 0.8764, 0.8736, 0.1261], ["Si", 0.0001, 0.998, 0.0817], ["Si", 0.2517, 0.2481, 0.0852], ["Si", 0.9912, 0.5071, 0.0879], ["Si", 0.2546, 0.7546, 0.0814], ["Si", 0.4949, 0.9996, 0.0828], ["Si", 0.7552, 0.2426, 0.0856], ["Si", 0.4979, 0.5052, 0.0855], ["Si", 0.7534, 0.7494, 0.0847], ["Ge", 0.1106, 0.3734, 0.0507], ["Si", 0.3784, 0.1355, 0.0386], ["Ge", 0.1269, 0.8762, 0.0337], ["Si", 0.3893, 0.6336, 0.0406], ["Ge", 0.6204, 0.3641, 0.0469], ["Si", 0.8735, 0.122, 0.04], ["Ge", 0.6267, 0.8705, 0.0429], ["Si", 0.8996, 0.6437, 0.0408], ["Si", 0.0085, 0.2462, 0.0036], ["Ge", 0.2255, 0.0456, 0.992], ["Si", 0.0553, 0.7152, 0.9894], ["Ge", 0.2342, 0.51, 0.0137], ["Si", 0.5287, 0.2331, 0.9982], ["Ge", 0.7342, 0.0065, 0.9963], ["Si", 0.5413, 0.7256, 0.996], ["Ge", 0.7325, 0.5291, 0.0215], ["O", 0.4167, 0.4873, 0.7628], ["O", 0.5372, 0.0484, 0.766], ["Si", 0.1948, 0.4951, 0.8306], ["Si", 0.2954, 0.5684, 0.6002], ["O", 0.225, 0.2733, 0.5537], ["N", 0.1845, 0.6728, 0.5923], ["O", 0.1072, 0.1543, 0.984], ["O", 0.5656, 0.6515, 0.8245], ["Si", 0.4711, 0.0418, 0.7179], ["O", 0.5758, 0.1444, 0.8364], ["O", 0.5925, 0.5672, 0.8986], ["O", 0.1285, 0.2303, 0.6238], ["O", 0.0275, 0.0079, 0.4631], ["Si", 0.4733, 0.5198, 0.5273], ["O", 0.2565, 0.0403, 0.937], ["O", 0.8465, 0.7428, 0.7928], ["O", 0.9473, 0.6956, 0.8645], ["O", 0.5992, 0.2917, 0.6172], ["O", 0.7363, 0.313, 0.6845], ["O", 0.3769, 0.2302, 0.6088], ["O", 0.2557, 0.4338, 0.6152], ["Si", 0.053, 0.5691, 0.512], ["Si", 0.3305, 0.5639, 0.8828], ["Si", 0.7805, 0.8533, 0.7707], ["O", 0.4904, 0.3017, 0.9552], ["O", 0.6262, 0.8039, 0.8851], ["O", 0.0191, 0.3661, 0.7503], ["N", 0.5746, 0.6869, 0.6922], ["O", 0.6051, 0.5587, 0.619], ["Si", 0.6492, 0.5398, 0.809], ["Si", 0.0487, 0.5093, 0.76], ["Si", 0.9291, 0.5553, 0.6799], ["O", 0.1209, 0.1573, 0.8755], ["O", 0.1382, 0.6879, 0.5113], ["Si", 0.7161, 0.8928, 0.5611], ["O", 0.9454, 0.4151, 0.6658], ["O", 0.7955, 0.9331, 0.6003], ["O", 0.9799, 0.204, 0.8107], ["Si", 0.5576, 0.1896, 0.7899], ["Si", 0.4869, 0.0462, 0.8632], ["Si", 0.4985, 0.2578, 0.5818], ["O", 0.474, 0.4989, 0.4779], ["O", 0.0694, 0.212, 0.4979], ["Si", 0.936, 0.6592, 0.913], ["O", 0.3911, 0.7282, 0.7538], ["N", 0.7425, 0.639, 0.4653], ["O", 0.0089, 0.5859, 0.72], ["Si", 0.8186, 0.4975, 0.4712], ["O", 0.5389, 0.0087, 0.9065], ["O", 0.7644, 0.7623, 0.5427], ["Si", 0.6302, 0.428, 0.5981], ["Si", 0.5487, 0.6865, 0.8732], ["N", 0.2925, 0.5552, 0.7025], ["Si", 0.68, 0.1994, 0.7093], ["Si", 0.6924, 0.5615, 0.9349], ["N", 0.3463, 0.5792, 0.5497], ["Si", 0.9, 0.0233, 0.7078], ["O", 0.23, 0.025, 0.5058], ["N", 0.3464, 0.4647, 0.8405], ["O", 0.6707, 0.5471, 0.7599], ["O", 0.2872, 0.2748, 0.9131], ["Si", 0.1038, 0.3154, 0.5297], ["O", 0.0003, 0.8244, 0.5972], ["N", 0.1521, 0.6069, 0.9806], ["Si", 0.7118, 0.6499, 0.5165], ["O", 0.4927, 0.9289, 0.8309], ["O", 0.7845, 0.5661, 0.6907], ["O", 0.6625, 0.2376, 0.7581], ["O", 0.5171, 0.809, 0.9548], ["O", 0.7032, 0.9952, 0.5243], ["O", 0.8858, 0.2124, 0.6325], ["O", 0.1877, 0.5879, 0.8699], ["N", 0.6354, 0.1429, 0.4406], ["O", 0.1135, 0.3756, 0.8374], ["Si", 0.9983, 0.2048, 0.6007], ["O", 0.3657, 0.4953, 0.924], ["Si", 0.556, 0.0103, 0.5351], ["O", 0.1383, 0.4483, 0.5137], ["O", 0.3129, 0.8319, 0.539], ["O", 0.4622, 0.9753, 0.4998], ["O", 0.337, 0.0854, 0.7288], ["O", 0.0006, 0.7535, 0.944], ["Si", 0.8862, 0.6378, 0.8246], ["O", 0.7673, 0.0844, 0.7034], ["O", 0.3532, 0.3574, 0.4343], ["O", 0.7938, 0.6617, 0.9241], ["Si", 0.3129, 0.2184, 0.7487], ["N", 0.7446, 0.932, 0.9487], ["O", 0.7369, 0.9595, 0.804], ["O", 0.9966, 0.0619, 0.588], ["N", 0.7864, 0.4218, 0.6033], ["N", 0.5258, 0.4006, 0.5584], ["O", 0.3344, 0.311, 0.7109], ["O", 0.2904, 0.375, 0.9872], ["O", 0.9476, 0.3223, 0.9658], ["Si", 0.1362, 0.0959, 0.4769], ["O", 0.9687, 0.5451, 0.7993], ["O", 0.4025, 0.6914, 0.8793], ["Si", 0.9374, 0.9479, 0.6135], ["Si", 0.6165, 0.8924, 0.9269], ["Si", 0.3926, 0.4459, 0.7097], ["Si", 0.2491, 0.7031, 0.5442], ["Si", 0.3073, 0.6034, 0.7498], ["O", 0.2114, 0.1534, 0.4397], ["O", 0.9481, 0.9748, 0.6633], ["Si", 0.9034, 0.391, 0.9251], ["N", 0.9748, 0.5804, 0.5599], ["O", 0.7863, 0.5006, 0.5241], ["N", 0.3089, 0.8307, 0.4553], ["N", 0.9808, 0.3221, 0.5636], ["O", 0.8682, 0.8571, 0.4376], ["Si", 0.035, 0.2589, 0.854], ["O", 0.3501, 0.0956, 0.8653], ["Si", 0.5931, 0.9311, 0.7958], ["O", 0.1813, 0.2106, 0.7682], ["N", 0.632, 0.5999, 0.9817], ["N", 0.6246, 0.8226, 0.7604], ["O", 0.8732, 0.9037, 0.7363], ["O", 0.7604, 0.4283, 0.9335], ["Si", 0.6503, 0.5578, 0.7113], ["Si", 0.5109, 0.593, 0.6557], ["O", 0.9721, 0.6379, 0.642], ["O", 0.4694, 0.9044, 0.7037], ["N", 0.1882, 0.553, 0.7807], ["O", 0.1468, 0.6347, 0.4312], ["O", 0.5698, 0.9033, 0.5714], ["O", 0.5794, 0.4102, 0.817], ["Si", 0.035, 0.225, 0.765], ["Si", 0.3585, 0.3614, 0.9448], ["O", 0.7722, 0.5487, 0.835], ["O", 0.6307, 0.1356, 0.9878], ["Si", 0.888, 0.4516, 0.5659], ["O", 0.9287, 0.3049, 0.8849], ["Si", 0.5112, 0.7787, 0.7273], ["O", 0.5479, 0.145, 0.6944], ["Si", 0.0319, 0.6794, 0.5986], ["Si", 0.246, 0.2919, 0.6022], ["Si", 0.4352, 0.4037, 0.8054], ["O", 0.3906, 0.6288, 0.6319], ["Si", 0.8312, 0.3406, 0.6472], ["O", 0.527, 0.1436, 0.5534], ["Si", 0.325, 0.912, 0.4964], ["O", 0.9836, 0.1246, 0.7319], ["N", 0.9681, 0.5314, 0.4694], ["N", 0.4201, 0.2589, 0.7853], ["Si", 0.2498, 0.1379, 0.9001], ["N", 0.5339, 0.4659, 0.689], ["O", 0.7813, 0.3653, 0.4548], ["O", 0.9764, 0.5168, 0.9171], ["O", 0.5794, 0.6241, 0.5333]]}, "definitions": "The barrier for holes is the channel's valence edge less the insulator's, and that for electrons is the insulator's conduction edge less the channel's. By our own rule, the glass's valence edge passes over one filled level for every 20 anions, which in oxides usually puts it 0.2 to 0.7 eV under the highest, and with nitrogen can put it further. Its conduction edge passes over up to as many empty levels that are spread over fewer than ten atoms.", "run_times": ["r²SCAN and HSE06 on the channel's crystal in our DFT code (8 atoms): 120 s on 16 vCPUs (Intel Xeon).", "melt, quench and vibrations of the glass with PET-MAD, 6 runs (121 atoms): 1,526 to 1,768 s each on 4 vCPUs (Intel Xeon).", "r²SCAN relaxation of the glass in our DFT code, 6 runs (121 atoms): 119 to 493 s each on 16 vCPUs (AMD EPYC, Intel Xeon).", "levels of the glass in our DFT code, once with HSE06 and twice with dielectric-dependent PBE0, 6 runs (121 atoms): 172 to 542 s each on 16 vCPUs (AMD EPYC, Intel Xeon).", "melt and quench of the insulator on the channel with PET-MAD, 10 runs (238 atoms): 683 to 1,544 s each on 16 vCPUs (AMD EPYC, Intel Xeon).", "r²SCAN relaxation of the stack in our DFT code, 10 runs (238 atoms): 141 to 377 s each on 16 vCPUs (AMD EPYC, Intel Xeon)."]}